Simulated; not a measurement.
{"material": "amorphous SiO₂/largely crystalline HfO₂ with an oxide layer of 50% Ba and 50% Mg, at 10.9×10¹⁴ cations/cm²", "family": "thinner and thicker dipole layers between amorphous silica and largely crystalline hafnia", "design": {"dopant": "Ba", "codopant": "Mg", "share": 50, "cations": 12}, "added_cations_1e14_per_cm2": {"Ba": 5.44, "Mg": 5.44}, "method": "Learned potentials made this structure. NEP89 quenched the two films, and PET-MAD relaxed them, and then, with every mass set to 25 u, melted the middle of the stack at 5000 K, held it at 3200 K for 4.5 ps, cooled it to 1400 K in 9 ps and then to 100 K, and relaxed it. r²SCAN at 500 eV (PAW, Γ point, dipole correction) then relaxed it for up to 12 steps, towards 0.12 eV/Å. Atoms tagged 0 stayed where the potentials put them, and those tagged 2 moved as one body. The undoped stacks' and crystalline oxides' values were calculated beforehand in the DFT code, with the same PAW files. A threshold shift is the vacuum step of a blank, which is the same stack with a layer of HfO₂, less this stack's. The blank's layer has as many cations as this one. What HSE06 adds to the blank is taken from a blank with eight. No cell was tested for whether bonds still join the silica to the hafnia.", "check_against_measurements": "At this dose the method failed its check. With La, Al and Y, mean shifts from the blank were 0.37 V off, where predicting no shift gives 0.29, though the three came out in the measured order. From the stack with no layer, which wasn't the check's zero, they were 0.20 V off. The measured values were interpolated or scaled from other doses, and the other elements and quantities are unchecked at this one. No measured shift was compared for Ba. Measured with Mg alone, in other stacks: −0.2 V (Ritzenthaler et al., ICICDT 2015) and −0.5 V (Sato et al., VLSI Symposium 2008), both at unknown doses.", "limits": "There is no silicon channel, gate metal or fixed charge, and the layer was put at the interface by hand. The potentials have no explicit long-range electrostatics. PET-MAD's energies favour large dipoles more than r²SCAN's do, so it probably exaggerates differences between layers. The slab's free faces can set its gap. The melt's height is fixed by an assumed volume for each oxide, which the added thickness mostly repeats.", "note": "This is one small glass. Its step scatters from glass to glass by 0.6 to 1.2 V, depending on the layer, so only the mean of many is a prediction. A state's shares are as the DFT code divides it among the atoms, and another division would give other shares.", "zero_of_the_shifts": "The blank only adds HfO₂ to HfO₂, which should shift nothing, yet its vacuum step lies 0.41 ± 0.05 V from that of the stack with no layer, for an unknown cause. So the zero of these shifts is unsure by about that much, and those from the blank were mostly more negative than the measured ones.", "threshold_shift_of_all_cells_V": {"mean": -1.386, "standard_error": 0.094, "cells": 127, "mean_from_the_stack_with_no_layer": -0.976}, "r2SCAN": {"vacuum_step_hafnia_less_silica_eV": 0.505, "slab_gap_eV": 3.159, "highest_filled_state_shares": {"Si": 0.0, "O": 0.93, "Hf": 0.02, "Ba": 0.01, "Mg": 0.03}, "lowest_empty_state_shares": {"Si": 0.29, "O": 0.67, "Hf": 0.01, "Ba": 0.02, "Mg": 0.01}, "threshold_shift_V": -2.476, "largest_force_left_eV_per_angstrom": 0.106, "dopants": {"Ba": {"effective_coordination_number": 6.17, "oxygen_bond_angstrom": 2.736, "share_of_its_oxygens_on_Si": 0.35, "share_of_its_oxygens_on_Hf": 0.76}, "Mg": {"effective_coordination_number": 4.06, "oxygen_bond_angstrom": 1.986, "share_of_its_oxygens_on_Si": 0.35, "share_of_its_oxygens_on_Hf": 0.7}}, "Si_O_Si_bridges": 43, "oxygens_on_one_Si": 11, "O_O_bonds": 0}, "structure_from_the_learned_potentials": {"cell_angstrom": [10.5, 10.5, 30.0], "elements": "Si O Si O O Si Si O Si O O O O Si O Si O O O O Si O Si O O Si Si Si O O O O Si O O Si O O O Si O O O Si O Si O O O O O O O Si Si O O O O O O O Si Si Si O Si O O Si O O O Hf O O O Hf Hf O Hf O O O O O O O O O O Hf O O O Hf O O O Hf O O O O O Hf O O O Hf O Hf O Hf Hf O Hf O O O O O Hf Hf O Hf Hf O O O Hf O Hf Hf O O Hf O O O Hf O Hf Hf O Ba Mg O O Ba O O O Mg Mg Ba O O Mg Ba Mg Ba O O Mg Ba O O", "tags": "000011000110111111111010000111101010110101001101010011001110000000001100122111212212122122211111112122112221221221221211122211112212211221222111111111111111111111111111", "positions_angstrom": [[4.75, 7.036, 8.715], [2.42, 5.132, 5.969], [0.911, 1.338, 6.234], [9.968, 1.146, 5.465], [9.834, 2.928, 17.403], [7.387, 5.699, 9.363], [4.015, 5.354, 6.346], [6.361, 6.863, 8.925], [9.177, 10.267, 5.898], [10.355, 7.505, 9.976], [6.391, 0.485, 12.545], [8.077, 5.046, 8.067], [9.197, 2.96, 14.884], [2.527, 0.304, 12.334], [6.707, 4.621, 10.36], [10.04, 0.154, 11.534], [2.803, 4.174, 10.537], [9.595, 1.257, 12.565], [2.583, 1.934, 12.122], [2.079, 9.031, 9.321], [1.749, 4.813, 9.448], [4.184, 5.686, 7.955], [3.57, 9.51, 9.813], [8.884, 2.545, 8.18], [4.571, 6.675, 5.558], [6.017, 2.934, 6.322], [1.333, 4.062, 6.562], [6.311, 1.732, 11.588], [1.106, 10.307, 11.714], [6.58, 5.306, 13.021], [4.428, 0.266, 9.172], [9.097, 10.41, 7.538], [9.852, 6.09, 10.943], [2.568, 8.235, 5.578], [3.714, 4.296, 12.972], [8.727, 3.839, 7.206], [0.179, 5.083, 15.9], [6.752, 1.29, 10.027], [7.56, 3.459, 6.117], [9.83, 8.066, 13.152], [10.188, 4.301, 6.569], [7.347, 2.894, 12.183], [1.618, 2.688, 5.728], [0.97, 7.788, 8.93], [1.968, 6.41, 9.068], [9.568, 3.966, 16.126], [4.386, 8.223, 7.654], [8.996, 4.759, 11.917], [6.209, 0.022, 7.573], [9.733, 0.604, 9.965], [0.701, 8.116, 7.396], [10.209, 9.089, 5.377], [0.301, 4.921, 10.224], [3.506, 3.251, 11.777], [6.171, 10.5, 5.943], [0.667, 1.459, 7.833], [8.337, 6.509, 10.386], [4.92, 2.564, 11.335], [4.322, 7.938, 10.042], [5.818, 1.536, 5.482], [7.659, 10.104, 5.368], [1.819, 3.884, 8.084], [4.148, 8.184, 6.032], [5.887, 1.155, 8.683], [1.2, 8.951, 6.092], [4.926, 4.071, 5.929], [9.696, 1.158, 8.424], [5.078, 9.391, 5.442], [10.492, 6.81, 12.314], [7.344, 4.525, 11.887], [1.77, 10.483, 6.103], [5.759, 2.565, 7.892], [4.223, 7.7, 19.901], [4.179, 2.674, 24.208], [0.178, 9.678, 22.62], [6.71, 4.565, 21.041], [8.077, 4.712, 16.407], [5.518, 9.391, 20.284], [6.844, 7.924, 23.105], [4.014, 10.167, 19.234], [4.181, 6.172, 24.207], [3.035, 0.924, 24.63], [6.743, 0.546, 20.49], [5.478, 7.922, 24.578], [1.773, 6.55, 18.862], [0.18, 6.176, 22.619], [5.429, 9.676, 22.621], [8.681, 7.406, 17.259], [0.226, 4.424, 24.574], [7.954, 2.674, 22.816], [7.957, 6.174, 22.814], [4.778, 7.805, 15.276], [6.727, 7.715, 20.927], [3.168, 5.039, 17.048], [4.092, 4.757, 19.579], [5.055, 4.767, 17.467], [5.715, 3.112, 18.278], [1.602, 0.852, 21.073], [8.285, 4.424, 24.627], [0.629, 6.32, 20.46], [5.426, 2.675, 22.621], [3.037, 7.925, 24.629], [1.291, 8.048, 16.904], [1.325, 8.147, 20.991], [0.175, 2.673, 22.617], [9.43, 2.673, 24.204], [3.034, 4.425, 24.632], [6.658, 8.467, 15.583], [5.476, 4.423, 24.577], [9.433, 9.673, 24.208], [7.106, 1.057, 17.124], [9.43, 6.173, 24.205], [0.228, 0.925, 24.577], [5.351, 5.937, 20.48], [1.594, 4.424, 23.104], [2.707, 9.675, 22.817], [1.896, 9.225, 15.372], [5.429, 6.174, 22.62], [4.901, 7.818, 13.37], [9.259, 8.845, 19.542], [1.353, 4.532, 20.821], [8.287, 0.926, 24.632], [4.181, 9.674, 24.206], [6.844, 0.924, 23.106], [9.477, 10.372, 17.204], [0.316, 10.001, 20.551], [7.901, 7.31, 19.175], [9.698, 1.008, 19.568], [2.704, 2.675, 22.819], [2.708, 6.173, 22.818], [0.59, 1.32, 17.832], [5.477, 0.926, 24.579], [1.593, 0.923, 23.102], [2.819, 8.49, 18.565], [6.3, 6.109, 18.626], [7.956, 9.674, 22.824], [1.595, 7.924, 23.103], [6.727, 9.049, 18.683], [8.286, 7.921, 24.631], [0.228, 7.925, 24.576], [6.843, 4.424, 23.103], [9.298, 6.0, 19.804], [7.723, 6.76, 15.674], [7.987, 0.141, 18.619], [2.755, 7.283, 14.876], [4.231, 1.26, 16.841], [10.195, 8.652, 17.725], [3.555, 9.93, 11.388], [0.312, 8.788, 14.184], [9.041, 3.407, 20.378], [5.675, 6.055, 15.734], [8.557, 7.484, 13.956], [1.278, 9.823, 18.784], [7.049, 2.95, 16.772], [9.309, 3.05, 12.991], [4.071, 2.217, 20.368], [2.07, 2.49, 18.423], [2.793, 10.297, 13.829], [2.303, 4.49, 18.804], [2.842, 6.825, 12.377], [1.728, 6.162, 16.303], [6.583, 8.552, 11.79], [5.41, 3.448, 15.777], [9.283, 9.223, 12.059], [5.234, 4.574, 14.237], [8.309, 0.237, 14.884], [1.568, 0.496, 16.29], [3.719, 8.98, 16.686]]}, "structure_after_r2SCAN": {"cell_angstrom": [10.5, 10.5, 30.0], "elements": "Si O Si O O Si Si O Si O O O O Si O Si O O O O Si O Si O O Si Si Si O O O O Si O O Si O O O Si O O O Si O Si O O O O O O O Si Si O O O O O O O Si Si Si O Si O O Si O O O Hf O O O Hf Hf O Hf O O O O O O O O O O Hf O O O Hf O O O Hf O O O O O Hf O O O Hf O Hf O Hf Hf O Hf O O O O O Hf Hf O Hf Hf O O O Hf O Hf Hf O O Hf O O O Hf O Hf Hf O Ba Mg O O Ba O O O Mg Mg Ba O O Mg Ba Mg Ba O O Mg Ba O O", "tags": "000011000110111111111010000111101010110101001101010011001110000000001100122111212212122122211111112122112221221221221211122211112212211221222111111111111111111111111111", "positions_angstrom": [[4.75, 7.036, 8.715], [2.42, 5.132, 5.969], [0.911, 1.338, 6.234], [9.968, 1.146, 5.465], [9.336, 3.424, 17.254], [7.389, 5.715, 9.354], [4.015, 5.354, 6.346], [6.361, 6.863, 8.925], [9.177, 10.267, 5.898], [10.423, 7.531, 10.043], [6.173, 0.599, 12.522], [8.077, 5.046, 8.067], [8.959, 3.287, 14.719], [2.481, 0.379, 12.266], [6.691, 4.659, 10.345], [9.98, 0.211, 11.506], [2.796, 4.214, 10.437], [9.545, 1.337, 12.513], [2.526, 1.994, 11.989], [2.074, 9.04, 9.283], [1.708, 4.839, 9.422], [4.184, 5.686, 7.955], [3.557, 9.513, 9.794], [8.884, 2.545, 8.18], [4.571, 6.675, 5.558], [6.017, 2.934, 6.322], [1.333, 4.062, 6.562], [6.222, 1.83, 11.55], [1.048, 10.347, 11.7], [6.495, 5.44, 12.956], [4.43, 0.266, 9.159], [9.097, 10.41, 7.538], [9.793, 6.143, 10.964], [2.568, 8.235, 5.578], [3.548, 4.392, 12.864], [8.727, 3.839, 7.206], [-0.31, 5.558, 15.692], [6.733, 1.333, 10.028], [7.56, 3.459, 6.117], [9.558, 8.239, 13.046], [10.188, 4.301, 6.569], [7.272, 2.957, 12.174], [1.618, 2.688, 5.728], [0.97, 7.788, 8.93], [1.936, 6.408, 8.982], [9.141, 4.38, 15.912], [4.386, 8.223, 7.654], [8.928, 4.822, 11.868], [6.209, 0.022, 7.573], [9.73, 0.666, 9.945], [0.701, 8.116, 7.396], [10.209, 9.089, 5.377], [0.302, 4.979, 10.276], [3.443, 3.322, 11.692], [6.171, 10.5, 5.943], [0.667, 1.459, 7.833], [8.35, 6.575, 10.301], [4.868, 2.682, 11.236], [4.285, 7.938, 10.023], [5.818, 1.536, 5.482], [7.659, 10.104, 5.368], [1.819, 3.884, 8.084], [4.148, 8.184, 6.032], [5.887, 1.155, 8.683], [1.2, 8.951, 6.092], [4.926, 4.071, 5.929], [9.696, 1.158, 8.424], [5.078, 9.391, 5.442], [10.277, 6.919, 12.367], [7.274, 4.586, 11.89], [1.77, 10.483, 6.103], [5.759, 2.565, 7.892], [3.672, 8.191, 19.675], [3.58, 3.2, 23.92], [-0.42, 10.203, 22.332], [6.154, 5.083, 20.763], [7.614, 5.076, 16.08], [4.973, 9.89, 20.005], [6.246, 8.45, 22.817], [3.45, 10.654, 18.986], [3.583, 6.698, 23.919], [2.437, 1.45, 24.342], [6.203, 1.031, 20.182], [4.879, 8.448, 24.289], [1.242, 6.984, 18.588], [-0.418, 6.702, 22.331], [4.83, 10.202, 22.333], [8.13, 7.87, 16.995], [-0.373, 4.949, 24.286], [7.356, 3.2, 22.528], [7.358, 6.7, 22.526], [4.315, 8.144, 15.058], [6.169, 8.217, 20.649], [2.662, 5.436, 16.797], [3.542, 5.218, 19.322], [4.536, 5.172, 17.291], [5.257, 3.546, 18.116], [1.015, 1.372, 20.78], [7.686, 4.95, 24.339], [0.078, 6.805, 20.177], [4.828, 3.201, 22.333], [2.438, 8.451, 24.341], [0.785, 8.506, 16.703], [0.774, 8.653, 20.675], [-0.423, 3.199, 22.329], [8.832, 3.199, 23.916], [2.436, 4.95, 24.344], [6.201, 8.832, 15.081], [4.878, 4.949, 24.289], [8.835, 10.199, 23.92], [6.578, 1.469, 16.834], [8.831, 6.699, 23.916], [-0.37, 1.451, 24.288], [4.78, 6.428, 20.224], [0.995, 4.95, 22.816], [2.108, 10.201, 22.529], [1.482, 9.618, 15.213], [4.831, 6.699, 22.332], [4.534, 7.616, 13.193], [8.682, 9.346, 19.267], [0.78, 5.018, 20.54], [7.689, 1.452, 24.344], [3.582, 10.2, 23.918], [6.245, 1.45, 22.818], [8.968, 10.835, 16.963], [-0.256, 10.505, 20.279], [7.334, 7.792, 18.933], [9.143, 1.499, 19.297], [2.106, 3.201, 22.531], [2.109, 6.699, 22.529], [0.094, 1.758, 17.567], [4.878, 1.452, 24.291], [0.995, 1.449, 22.814], [2.273, 8.965, 18.379], [5.755, 6.58, 18.384], [7.357, 10.2, 22.535], [0.997, 8.45, 22.815], [6.162, 9.521, 18.395], [7.688, 8.447, 24.343], [-0.371, 8.451, 24.287], [6.244, 4.95, 22.815], [8.757, 6.495, 19.509], [7.279, 7.096, 15.445], [7.446, 0.607, 18.376], [2.295, 7.655, 14.672], [3.742, 1.685, 16.559], [9.656, 9.112, 17.478], [3.498, 9.962, 11.354], [-0.096, 9.116, 14.066], [8.474, 3.889, 20.112], [5.246, 6.466, 15.639], [8.217, 7.697, 13.74], [0.722, 10.326, 18.515], [6.564, 3.369, 16.603], [9.322, 3.145, 12.895], [3.474, 2.679, 20.121], [1.584, 2.921, 18.119], [2.781, 10.474, 13.789], [1.749, 4.933, 18.544], [2.491, 6.827, 12.251], [1.242, 6.61, 16.135], [6.344, 8.597, 11.913], [4.944, 3.863, 15.613], [9.128, 9.315, 11.843], [4.959, 4.997, 14.088], [7.878, 0.577, 14.696], [1.077, 0.928, 15.998], [3.245, 9.325, 16.521]]}, "run_times": ["melt and quench of 2 cells with the learned potential PET-MAD, 64 runs (168 atoms): 2,081 to 5,093 s each on 4 vCPUs (AMD EPYC, Intel Xeon).", "r²SCAN relaxation, 127 runs (168 atoms): 87 to 958 s each on 16 vCPUs (AMD EPYC, Intel Xeon).", "HSE06 single point, 4 runs (168 atoms): 447 to 773 s each on 16 vCPUs (AMD EPYC, Intel Xeon)."]}